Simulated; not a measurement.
{"formula": "BaAu2Ga3", "space_group": "C2/m", "property": "Bader charges", "method": {"name": "r²SCAN, with Bader's analysis of the density", "program": "our DFT code", "known_error": "In our tests on over 100 crystals, our DFT code's and VASP's mean charges of an element differed by 0.01 e in the median, and by about 0.3 e at most, in perchlorates, where our DFT code's match a calculation with all the electrons."}, "notes": ["Sites are numbered by element in the order of the structure's list, and are given only where an element's atoms differ by 0.05 e or more.", "A Bader charge is not an oxidation state: in a salt it's usually smaller, and in an alloy it also counts how the atoms share the space.", "Our own script averages the atoms' charges, and gives any maximum of the density on a bond between two like atoms of a non-metal or metalloid to those atoms.", "Electrons between the atoms, as in an electride, count as an atom's unless the density has a maximum there.", "The values leave out spin–orbit coupling."], "structure": {"cell": {"a": 16.164, "b": 4.479, "c": 8.13, "beta": 112.18}, "sites": [["Ba", "4i", 0.1476, 0, 0.0867], ["Au", "4i", 0.1712, 0, 0.6184], ["Au", "4i", 0.4851, 0, 0.8116], ["Ga", "4i", 0.0094, 0, 0.3491], ["Ga", "4i", 0.3221, 0, 0.5619], ["Ga", "4i", 0.3727, 0, 0.2655]], "relaxed_in": "r²SCAN", "starting_structure": "a calculated one from the Alexandria database"}, "values": {"mean_charges_e": {"Ba": 1.29, "Au": -1.07, "Ga": 0.28}, "charges_of_unlike_sites_e": {"Au1": -1.11, "Au2": -1.02, "Ga1": 0.33, "Ga2": 0.36, "Ga3": 0.16}, "mean_basin_volumes_Å3": {"Ba": 27.3, "Au": 27.1, "Ga": 18.3}}, "ground_state": {"method": "r²SCAN", "program": "our DFT code", "energy_above_hull_meV_per_atom": 61, "magnetic_order": "none"}, "run_times": {"this_property": ["Our DFT code, r²SCAN single point with Bader charges (12 atoms, 384 k-points): 19 s on 16 vCPUs (AMD EPYC)."]}}